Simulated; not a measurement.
{"formula": "Ba8As3PBr4", "space_group": "R-3m", "property": "spin–orbit splittings at the band edges", "method": {"name": "r²SCAN with spin–orbit coupling", "program": "dft", "known_error": "In our tests on 11 semiconductors with no atom heavier than tellurium, r²SCAN's split-off energies were typically 5% under the measured ones (in Carrier and Wei, arXiv:cond-mat/0403409), while its gaps are usually too narrow, and its spin splittings have had only one test against measurement (Sakano et al., arXiv:1205.3005)."}, "notes": ["The bands, and so the gap, were made self-consistent with spin–orbit coupling, with no atom moved.", "The crystal has an inversion, which with time reversal keeps every level twofold, so no band's spins are split.", "The remaining notes are on the crystal's structure and ground state.", "The gap in r²SCAN+rVV10 is typically 20 to 30% too narrow, by our tests."], "values": {"r²SCAN_gap_without_the_coupling_eV": 1.39, "r²SCAN_gap_with_the_coupling_eV": 1.35, "valence_top_at": "Γ", "conduction_bottom_at": "Γ", "valence_spin_splitting_meV": 0, "valence_spin_splitting_coefficient_α_eV_Å": 0, "conduction_spin_splitting_meV": 0, "conduction_spin_splitting_coefficient_α_eV_Å": 0}, "structure": {"cell": {"a": 9.477, "c": 23.3}, "sites": [["Ba", "6c", 0, 0, 0.2401], ["Ba", "18h", 0.165, 0.835, 0.5729], ["As", "9d", 0.5, 0, 0.5], ["P", "3b", 0, 0, 0.5], ["Br", "3a", 0, 0, 0], ["Br", "9e", 0.5, 0, 0]], "relaxed_in": "r²SCAN+rVV10", "starting_structure": "a calculated one from the Alexandria database"}, "ground_state": {"method": "r²SCAN+rVV10", "program": "dft", "energy_above_hull_meV_per_atom": 1, "magnetic_order": "none"}, "notes_on_the_results": {"notes": ["Without the coupling, the conduction edge at Γ has three levels within 1.0 meV. With it, the second pair of levels there lies under 1 meV higher than the first, and the third under 1 meV higher. The closest fit to one threefold level has a split-off energy of under 1 meV. That doesn't count as a value, since unrelated levels can fit so small an energy by chance.", "Without the coupling, the valence edge isn't a threefold level that lies clear of the other bands, so it gets no split-off energy."]}, "run_times": {"this_property": ["r²SCAN single point, 2 runs (16 atoms): 9 s (16 k-points) and 25 s (4×4×4 k-mesh) on 4 vCPUs (Intel Xeon).", "r²SCAN single point with band energies (16 atoms, 16 k-points, bands at 26 k-points): 12 s on 16 vCPUs (Intel Xeon).", "r²SCAN single point with band energies (16 atoms, 16 k-points, bands at 3 k-points): 9 s on 4 vCPUs (Intel Xeon).", "r²SCAN+SOC single point with band energies (16 atoms, 16 k-points, with a search for the band edges over many further k-points): 22 s on 16 vCPUs (Intel Xeon).", "Together these used 12 vCPU-minutes."]}}